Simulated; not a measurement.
{"formula": "V2O5", "space_group": "Cc", "property": "point defect", "of": {"defect": "F on O's site", "site": ["O", "4a", 0.3906, 0.245, 0.6119]}, "method": {"name": "DD-RSH-CAM supercell at one k-point, with the atoms held where r²SCAN left them after a search in PBEsol, and corrected for its size", "program": "Our DFT code for the hybrid's energies, with VASP 6.6.1 for the search and the defect's orbitals, our DFT code for the band gap and the permittivities, and pydefect 0.10.1 for the correction", "known_error": "Seventeen donors' levels were 0.19 eV from measured ones on average, but the six deeper than 0.1 eV were 0.4 off and the worst 1.7. Those checks against measurement, and any on this hybrid's levels in the notes, took its energies from VASP, and weren't repeated with our DFT code's, which are used here."}, "notes": ["Only the nearest neighbours are listed, so longer bonds may be left out.", "The remaining notes are on the crystal's structure and ground state.", "The gap in r²SCAN is typically 20 to 30% too narrow, by our tests."], "caution": "Some of these results are doubtful; see the notes after them.", "values": {"host_band_gap_eV": 4.22, "stable_charges": [1, 0], "further_charges_may_be_stable": true, "transition_levels": [{"charges": "+1/0", "above_valence_band_eV": 2.47, "below_conduction_band_eV": 1.75}]}, "structure": {"cell": {"a": 7.603, "b": 7.31, "c": 7.568, "beta": 116.41}, "sites": [["V", "4a", 0, 0.1266, 0], ["V", "4a", 0.2024, 0.2708, 0.7061], ["O", "4a", 0.1191, 0.2632, 0.9038], ["O", "4a", 0.1623, -0.0197, 0.1732], ["O", "4a", 0.3306, 0.5039, 0.3222], ["O", "4a", 0.3906, 0.245, 0.6119], ["O", "4a", 0.5167, 0.1575, 0.0203]], "relaxed_in": "r²SCAN", "starting_structure": "a calculated one from the Open Quantum Materials Database"}, "ground_state": {"method": "r²SCAN", "program": "our DFT code", "energy_above_hull_meV_per_atom": 15, "magnetic_order": "none"}, "notes_on_the_results": {"notes": ["Charges from +1 to −1 were calculated, in a supercell of 70 atoms whose images lie 10.5 Å apart. There, at one mean-value k-point, away from Γ, VASP relaxed twelve defect structures with PBEsol, and then, with r²SCAN, the best at each charge that the defect held. A relaxation stops, often at its first step in the second functional, once it is predicted to gain under 4 meV more in the first or 8 meV in the second, and that gain is counted. One that runs out of steps may have up to 50 meV left. The size correction (after Kumagai and Oba) uses a static permittivity of 16 to 34 by axis. Of three sites it is on the one that is lowest at a charge of +1, by 0.08 and 0.15 eV in PBEsol. Its other charges were started only there, and on another site its levels may differ. Of the five sites that O has, only three were calculated.", "VASP then ran DD-RSH-CAM on two of the defect's structures and on the perfect cell, with the atoms held. Those are the states that were stable in r²SCAN or might become so, and the hybrid hasn't tested any other charge. The valence-band top is the perfect cell's highest level, moved by r²SCAN's step from its k-point to the true top, and the gap of 4.2 eV is DD-RSH-CAM's by our DFT code. DD-RSH-CAM's share of exact exchange falls from 100% at short range to 19% at long range, which is the inverse of the crystal's electronic permittivity, and is half way between at 0.4 Å. Where a band edge is made of d levels whose shell isn't full, DD-RSH-CAM's gap can be far too wide: by 1 to 3 eV in the monoxides from MnO to NiO (Liu et al., 2020, J. Phys.: Condens. Matter 32, 015502). In our tests it is 0.7 eV too wide in TiO₂, whose shell is empty, and in LiCoO₂, whose cobalt has no moment, it is 6.5 eV where HSE06 gives 4.2. Our DFT code then ran each of VASP's DD-RSH-CAM supercells again, with its own PAW files, starting from VASP's spins, and sought no other spin. The hybrid's energies and forces, the potentials for its size corrections and the perfect cell's levels are all our DFT code's. VASP's runs give only the shapes and heights of the defect's orbitals, which decide whether a state counts, and the atoms' shares of the spin.", "As the Fermi level rises through the gap, the defect's charge goes from +1 to 0. (+1/0) lies 2.47 eV above the valence-band top and 1.75 eV below the conduction-band bottom. No negative state was found to be stable in the gap (but no starting structure put a second electron into the first one's distortion).", "Counting from the valence-band top, the study from r²SCAN's energies, in HSE06's gap of 3.0 eV, has (+1/0) at 2.62 eV. That puts (+1/0) 0.36 eV below HSE06's conduction-band bottom. That study's energy at a charge of 0 isn't plain r²SCAN's, whose self-interaction tends to spread a carrier. The trapped electron's energy is taken from its orbital, as calculated in the same structure without that carrier. That study's figures are by VASP.", "At a charge of +1, it has 2 V at 1.82 to 2.08 Å, where O had 2 V at 1.71 to 1.87 Å. At a charge of 0, with one unpaired electron and 72% of the atoms' spin on one V, it has 2 V at 1.82 to 2.02 Å, where O had 2 V at 1.71 to 1.87 Å.", "At a charge of 0, DD-RSH-CAM leaves a force of 1.7 eV/Å, net of any in the perfect cell, on an atom, so that state might gain up to some tenths of an eV by relaxing. With self-interaction taken out, the study in r²SCAN traps an electron 0.36 eV from the conduction-band bottom, at a charge of 0. Methods can differ by half an eV or more on such a carrier, even on one structure.", "At a charge of −1 the extra electrons spread widely from each of the search's usual starting structures that settled in PBEsol, whose conduction band lies too low. So four distorted starting structures were relaxed again at a k-point where that band lies 0.25 eV higher. None gave a settled structure with those electrons localised in the gap. A DX centre isn't ruled out.", "The remaining notes are on the crystal's structure and ground state.", "The crystal lies 15 meV per atom above another structure of this formula, one from our own calculations in space group P4/n."]}, "run_times": {"this_property": ["Our DFT code, r²SCAN DFPT permittivity and Born charges with their ground state (14 atoms, 100 k-points, further k-points of its own for the field's response): 16 s on 16 vCPUs (AMD EPYC).", "Our DFT code, RPA@r²SCAN dielectric matrix at one q-point with its ground state (14 atoms, 3 k-points, 786 empty bands, 150 eV screening cutoff): 14 s on 16 vCPUs (AMD EPYC).", "Our DFT code, DD-RSH-CAM single point (14 atoms, 63 k-points): 2.1 min on 16 vCPUs (AMD EPYC).", "Our DFT code, DD-RSH-CAM's screened stand-in single point with band energies (14 atoms, 63 k-points, bands at 2 k-points): 86 s on 16 vCPUs (AMD EPYC).", "Our DFT code, r²SCAN single point (14 atoms, 63 k-points): 11 s on 4 vCPUs (AMD EPYC).", "Our DFT code, HSE06 single point with band energies (14 atoms, 63 k-points, bands at 2 k-points): 73 s on 16 vCPUs (AMD EPYC).", "Our DFT code, r²SCAN single point with band energies (14 atoms, 96 k-points, bands at 4 k-points): 15 s on 4 vCPUs (AMD EPYC).", "Our DFT code, r²SCAN DFPT Γ-point phonons, permittivity and Born charges with their ground state (14 atoms, 100 k-points, further k-points of its own for the field's response): 50 s on 16 vCPUs (AMD EPYC).", "pydefect, finite-size charge corrections, 17 runs: 2 to 3 s each on 4 vCPUs, summing to 36 s.", "Our DFT code, DD-RSH-CAM single point of a supercell, 3 runs (70 atoms, 1 k-point): from 6.7 min to 7.2 min on 4 vCPUs (Intel Xeon), summing to 21 min.", "Its runs, timed or not, include those on the perfect crystal, and the semilocal search for the defect's structures."]}}